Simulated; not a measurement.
{"formula": "C8H18Cl2N2O2Zn", "space_group": "P-1", "property": "orbital make-up of the electronic states", "method": {"name": "r²SCAN+rVV10, with Löwdin's projections of the states", "program": "our DFT code", "known_error": "In our tests on 61 crystals, our DFT code and VASP agreed within 0.05 eV on a centre and 1 point on a share nine times in ten, but another choice of orbitals often changes a share by 10 to 60% of itself, and typically moves a centre by 0.1 eV, or by 0.3 for an early metal's d and 0.7 for a metal's p."}, "notes": ["Our DFT code projects the states on free atoms' orbitals, made orthogonal by Löwdin's method, and our own script averages over energy, so counts and shares are approximate.", "A shell's centre is the mean energy of the middle 80% of its filled states, over all its element's atoms, and its marks are the means around their 10% and 90% points. Its count includes its share of the bonds, so a formally empty shell has one too.", "What a shell has below the lowest energy that is counted, as in the 2s bands of N, O and F, is left out, so its count can be short.", "In our tests against measurement (in arXiv:1505.05245 and arXiv:2007.11150), r²SCAN put the d states of Zn and Cd 1.6 to 3.2 eV too high.", "Energies are from the valence-band top, and states are counted down to −12 eV, or −17 for Zn 3d. A shell may have gaps between its marks, so its centre is a mean and needn't be a level. Weight in a distant band can pull a mark far out, and the centre too.", "The shares of the highest filled and the lowest empty state are means over any states that are degenerate with them. Those within 0.3 eV can differ, since a flatter band nearby can outweigh that state.", "The remaining notes are on the crystal's structure and ground state.", "In a crystal of molecules, the gap in r²SCAN+rVV10 was typically 35 to 45% narrower than by G₀W₀ in our tests."], "caution": "Some of these results are doubtful; see the notes after them.", "structure": {"cell": {"a": 8.217, "b": 8.155, "c": 9.388, "alpha": 90.32, "beta": 103.83, "gamma": 100.72}, "sites": [["N", "2i", 0.1449, 0.3503, 0.1562], ["N", "2i", 0.1967, 0.8145, 0.7018], ["H", "2i", -0.0104, 0.7984, 0.5175], ["H", "2i", 0.1028, 0.1457, 0.0064], ["H", "2i", 0.0952, 0.0318, 0.7085], ["H", "2i", 0.1068, 0.6351, 0.5249], ["H", "2i", 0.1669, 0.4317, 0.077], ["H", "2i", 0.1581, 0.0993, 0.1953], ["H", "2i", 0.1659, 0.8396, 0.3338], ["H", "2i", 0.237, 0.5449, 0.3188], ["H", "2i", 0.238, 0.3389, 0.3832], ["H", "2i", 0.2871, 0.0298, 0.8438], ["H", "2i", 0.3163, 0.7845, 0.7217], ["H", "2i", 0.3327, 0.2235, 0.6432], ["H", "2i", 0.3525, 0.8336, 0.4755], ["H", "2i", 0.399, 0.2974, 0.0264], ["H", "2i", 0.4042, 0.0921, 0.0905], ["H", "2i", 0.4531, 0.0609, 0.6564], ["H", "2i", 0.475, 0.5246, 0.2044], ["H", "2i", 0.4633, 0.5196, 0.6075], ["Zn", "2i", 0.1055, 0.6643, 0.8476], ["C", "2i", 0.1177, 0.7694, 0.5439], ["C", "2i", 0.1854, 0.1893, 0.1143], ["C", "2i", 0.2252, 0.8671, 0.4506], ["C", "2i", 0.2209, 0.9976, 0.7289], ["C", "2i", 0.2637, 0.4222, 0.2969], ["C", "2i", 0.3236, 0.0889, 0.629], ["C", "2i", 0.3716, 0.2121, 0.1116], ["C", "2i", 0.4473, 0.4366, 0.2874], ["O", "2i", 0.244, 0.0426, 0.4782], ["O", "2i", 0.4784, 0.2773, 0.2513], ["Cl", "2i", 0.1427, 0.41, 0.7862], ["Cl", "2i", 0.265, 0.7652, 0.0698]], "relaxed_in": "r²SCAN+rVV10", "starting_structure": "a measured one from the Crystallography Open Database"}, "values": {"filled_shells": {"N 2p": {"electrons_per_atom": 3.9, "centre_eV": -5.14, "lower_mark_eV": -9.7, "upper_mark_eV": -0.9}, "H 1s": {"electrons_per_atom": 0.7, "centre_eV": -5.19, "lower_mark_eV": -9.9, "upper_mark_eV": -2.3}, "Zn 3d": {"electrons_per_atom": 10.0, "centre_eV": -4.99, "lower_mark_eV": -5.6, "upper_mark_eV": -3.3}, "C 2p": {"electrons_per_atom": 2.8, "centre_eV": -5.17, "lower_mark_eV": -8.2, "upper_mark_eV": -2.4}, "O 2p": {"electrons_per_atom": 4.5, "centre_eV": -3.68, "lower_mark_eV": -8.6, "upper_mark_eV": -0.3}, "Cl 3p": {"electrons_per_atom": 5.7, "centre_eV": -1.32, "lower_mark_eV": -3.3, "upper_mark_eV": -0.7}}, "shares_within_0.3_eV_of_the_valence_band_top_percent": {"O 2p": 35, "C 2p": 20, "N 2p": 19, "Cl 3p": 10, "H 1s": 7, "Zn 3d": 3, "the rest": 5}, "shares_within_0.3_eV_of_the_conduction_band_bottom_percent": {"H 1s": 24, "C 2p": 12, "Cl 3p": 6, "N 2p": 1, "O 2p": 1, "the rest": 55}, "shares_of_the_highest_filled_state_percent": {"O 2p": 35, "C 2p": 21, "N 2p": 18, "Cl 3p": 10, "H 1s": 8, "Zn 3d": 3, "the rest": 5}, "shares_of_the_lowest_empty_state_percent": {"H 1s": 30, "C 2p": 10, "Cl 3p": 5, "N 2p": 1, "O 2p": 1, "the rest": 53}}, "ground_state": {"method": "r²SCAN+rVV10", "program": "our DFT code", "energy_above_hull_meV_per_atom": 162, "magnetic_order": "none"}, "notes_on_the_results": {"notes": ["The rest of the states lies in shells that aren't named, such as most elements' outer s, or in no orbital, as between the atoms. At the conduction-band bottom it is so large that the named shells are a poor description. Most metals' empty p shells aren't projected on, so their neighbours' counts and shares take in part of that weight.", "The remaining notes are on the crystal's structure and ground state.", "Its volume ends 5% smaller than in the measured structure from which it began. The calculation leaves out thermal and zero-point expansion."]}, "run_times": {"this_property": ["Our DFT code, r²SCAN+rVV10 single point with density of states (66 atoms, 36 k-points, 294-point k-mesh for the density of states): 3.4 min on 16 vCPUs (Intel Xeon)."]}}